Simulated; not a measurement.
{"series": "O₂ molecules in amorphous In–Ga–Zn oxides in which Zn is 1/3 of the cations", "what_changes": "how much of the rest is Ga, in place of In, and the rate of cooling where the members' names differ in it", "about": "These values are gathered from the members' own records, and the series may have further members that aren't given here. A pair of members is compared in the methods that have both. The methods disagree on it if two put it in opposite orders, each by more than any stated margin, and it's otherwise too close to tell if one is within that margin. Signs are counted likewise. A percentage is null where the mean size is within the margin. Agreement between methods doesn't show that they're right.", "quantities": [{"quantity": "the mean over sites of the level (0/−2) from the conduction edge, in eV", "methods_and_checks": ["Plane-wave PAW DFT in our DFT code, in periodic amorphous cells of about 72 metal atoms that a learned potential quenched and r²SCAN relaxed. r²SCAN found the structures, and the hybrids are single points there. DD-PBE0 has 1/ε∞ of exact exchange, and HISS is a double range-separated hybrid. Each site is an O that was chosen beside its cell's widest void. \"HSE06, relaxed\" is no single point, but has each structure converged again in HSE06. At each charge DFT relaxed starting structures about the site. Where a first round of those gave a form of the wanted sort, with an even number of electrons, a learned potential proposed more. The lowest form of that sort was taken, which needn't be the lowest in the cell. Where hops were searched, it then settled, step by step, into any lower minimum that it reaches with its charge kept, either over less than 0.2 eV or, if that minimum is no hop away, by a way no higher than its lowest hop. The film wasn't annealed about it. The two added O stay bonded: as a molecule at 0, a superoxide at −1 and a peroxide at −2. Unlike other even forms, the molecule was relaxed with spin, as a triplet, and has to keep at least 1.4 of its spin of 2 on its own atoms. Two separate added O may lie lower, and so may the charge −4, as two oxide ions. The first starts lay within about 3.5 Å of the chosen O, and were followed wherever they relaxed to. No dispersion correction was added, which would lower a molecule's energy in the film. Its turning and rattling are treated as harmonic vibrations, which is crude in a wide void. A formation energy has the Fermi level at the same method's conduction edge, counts O from ½O₂ at rest, and has Kumagai and Oba's correction for a charge's images. A level (q/q′) is the Fermi level at which those charges' lowest forms tie. Unless they say otherwise, levels are counted from the same method's conduction edge in the perfect cell, with its atoms at rest, so a positive one is in the band. The valence edge is that cell's highest filled level, and a level under it means that the holes would rather be in the band. Two charges' forms may lie at different places, and what is calculated from both then includes the energy of that move. A site that has no such form, as one that traps nothing, has no value. Two sites that lead to one form count once. The methods share their sites, so they can agree on a difference that is only the sites' scatter. At 30 sites of ten such defects in three compositions, r²SCAN's search was repeated with up to twice the starts and other random shakes. Of their 55 forms, 51 kept their energy within 0.05 eV. The other four differed by 0.3 to 0.5 eV (20 to 35% of r²SCAN's mean gap), two each way, so a search can miss a lower form. In cells four times as large, relaxed again in r²SCAN at the lower cutoff and with no new search, 55 formation energies moved by 0.13 eV, and 39 levels by 0.12 (root mean squares; both about 9% of that gap). Those of charged added O, of two holes and of two trapped electrons moved by up to 0.5. At the same structures, 16 r²SCAN levels differed in VASP by 0.04 eV, and 47 formation energies by 0.08 (root mean squares; 3 and 6% of that gap). From each method's conduction edge, 27 two-electron levels of added O, and of N, F or Cl in an O's place, lay on average 0.60 eV higher in r²SCAN than in the RPA with G₀W₀'s edge, and 0.42 higher in HSE06 (20 and 14% of G₀W₀'s gap). DD-PBE0's and HISS's differed from the RPA's by 2 and 4% of it (root mean squares). No energy or level of this defect in an amorphous film was compared with a measurement, so those and their trends with composition are unchecked. We found no sound measured energy of a peroxide of In, Ga or Zn. In crystals, the enthalpies of making Li₂O₂, SrO₂ and BaO₂ from their metals' oxides and O₂ were compared with measured ones, at 298 K and with r²SCAN's harmonic modes. HSE06's were too high by 0.29 eV for each added O (a root mean square; 49% of their size), which misses our bar of 0.2 eV, DD-PBE0's by 49%, HISS's by 41% and r²SCAN's by 27%. HSE06's changes between metals were off by 17% of the measured changes, within our bar of 50%. HSE06's gap of amorphous InGaZnO₄ is 21% under measured ones, and DD-PBE0's and HISS's are 8 to 9% over."], "members": [{"member": "In:Ga:Zn = 2:0:1, cooled at 30 K/ps", "note": "Over 7 of 8 sites, with a standard error of about 0.09. Hops were searched at 8 sites, which lets a form settle lower.", "r²SCAN": -0.21, "HSE06": -0.42, "DD-PBE0": -0.71, "HISS": -0.91, "HSE06, relaxed": -0.44}, {"member": "In:Ga:Zn = 5:1:3, cooled at 10 K/ps", "note": "Over 5 of 6 sites, with a standard error of about 0.15. Hops were searched at 6 sites, which lets a form settle lower.", "r²SCAN": -0.15, "HSE06": -0.37, "DD-PBE0": -0.7, "HISS": -0.84, "HSE06, relaxed": -0.4}, {"member": "In:Ga:Zn = 3:1:2, cooled at 10 K/ps", "note": "Over 7 of 7 sites, with a standard error of about 0.13. Hops were searched at 6 sites, which lets a form settle lower.", "r²SCAN": -0.24, "HSE06": -0.44, "DD-PBE0": -0.78, "HISS": -0.91, "HSE06, relaxed": -0.47}, {"member": "In:Ga:Zn = 4:2:3, cooled at 10 K/ps", "note": "Over 6 of 6 sites, with a standard error of about 0.10. Hops were searched at 6 sites, which lets a form settle lower.", "r²SCAN": -0.33, "HSE06": -0.54, "DD-PBE0": -0.91, "HISS": -0.98, "HSE06, relaxed": -0.57}, {"member": "In:Ga:Zn = 1:1:1, cooled at 10 K/ps", "note": "Over 7 of 8 sites, with a standard error of about 0.07. Hops were searched at 8 sites, which lets a form settle lower.", "r²SCAN": -0.4, "HSE06": -0.6, "DD-PBE0": -1.0, "HISS": -1.04, "HSE06, relaxed": -0.63}, {"member": "In:Ga:Zn = 1:3:2, cooled at 10 K/ps", "note": "Over 8 of 8 sites, with a standard error of about 0.09. Hops were searched at 8 sites, which lets a form settle lower.", "r²SCAN": -0.49, "HSE06": -0.72, "DD-PBE0": -1.2, "HISS": -1.16, "HSE06, relaxed": -0.75}, {"member": "In:Ga:Zn = 0:2:1, cooled at 10 K/ps", "note": "Over 8 of 8 sites, with a standard error of about 0.11. Hops were searched at 8 sites, which lets a form settle lower.", "r²SCAN": -0.67, "HSE06": -0.93, "DD-PBE0": -1.48, "HISS": -1.34, "HSE06, relaxed": -0.95}], "agreement": {"margin": 0.21, "all methods": {"on_each_member's_sign": {"agree": 5, "disagree": 0, "too_close_to_tell": 2}, "on_each_pair's_order": {"agree": 8, "disagree": 0, "too_close_to_tell": 13}}, "HSE06 against r²SCAN": {"on_each_member's_sign": {"agree": 5, "disagree": 0, "too_close_to_tell": 2}, "on_each_pair's_order": {"agree": 9, "disagree": 0, "too_close_to_tell": 12}, "mean_difference": -0.219, "mean_absolute_difference_as_percent_of_the_mean_size": 61.4, "mean_absolute_difference_in_changes_between_members_as_percent_of_their_mean_size": 11.0}, "DD-PBE0 against r²SCAN": {"on_each_member's_sign": {"agree": 5, "disagree": 0, "too_close_to_tell": 2}, "on_each_pair's_order": {"agree": 9, "disagree": 0, "too_close_to_tell": 12}, "mean_difference": -0.613, "mean_absolute_difference_as_percent_of_the_mean_size": 172.3, "mean_absolute_difference_in_changes_between_members_as_percent_of_their_mean_size": 57.9}, "HISS against r²SCAN": {"on_each_member's_sign": {"agree": 5, "disagree": 0, "too_close_to_tell": 2}, "on_each_pair's_order": {"agree": 8, "disagree": 0, "too_close_to_tell": 13}, "mean_difference": -0.67, "mean_absolute_difference_as_percent_of_the_mean_size": 188.4, "mean_absolute_difference_in_changes_between_members_as_percent_of_their_mean_size": 11.4}, "HSE06, relaxed against r²SCAN": {"on_each_member's_sign": {"agree": 5, "disagree": 0, "too_close_to_tell": 2}, "on_each_pair's_order": {"agree": 9, "disagree": 0, "too_close_to_tell": 12}, "mean_difference": -0.246, "mean_absolute_difference_as_percent_of_the_mean_size": 69.1, "mean_absolute_difference_in_changes_between_members_as_percent_of_their_mean_size": 10.1}}}, {"quantity": "the mean over sites of the level (0/−1) from the conduction edge, in eV", "methods_and_checks": ["Plane-wave PAW DFT in our DFT code, in periodic amorphous cells of about 72 metal atoms that a learned potential quenched and r²SCAN relaxed. r²SCAN found the structures, and the hybrids are single points there. DD-PBE0 has 1/ε∞ of exact exchange, and HISS is a double range-separated hybrid. Each site is an O that was chosen beside its cell's widest void. \"HSE06, relaxed\" is no single point, but has each structure converged again in HSE06. At each charge DFT relaxed starting structures about the site. Where a first round of those gave a form of the wanted sort, with an even number of electrons, a learned potential proposed more. The lowest form of that sort was taken, which needn't be the lowest in the cell. Where hops were searched, it then settled, step by step, into any lower minimum that it reaches with its charge kept, either over less than 0.2 eV or, if that minimum is no hop away, by a way no higher than its lowest hop. The film wasn't annealed about it. The two added O stay bonded: as a molecule at 0, a superoxide at −1 and a peroxide at −2. Unlike other even forms, the molecule was relaxed with spin, as a triplet, and has to keep at least 1.4 of its spin of 2 on its own atoms. Two separate added O may lie lower, and so may the charge −4, as two oxide ions. The first starts lay within about 3.5 Å of the chosen O, and were followed wherever they relaxed to. No dispersion correction was added, which would lower a molecule's energy in the film. Its turning and rattling are treated as harmonic vibrations, which is crude in a wide void. A formation energy has the Fermi level at the same method's conduction edge, counts O from ½O₂ at rest, and has Kumagai and Oba's correction for a charge's images. A level (q/q′) is the Fermi level at which those charges' lowest forms tie. Unless they say otherwise, levels are counted from the same method's conduction edge in the perfect cell, with its atoms at rest, so a positive one is in the band. The valence edge is that cell's highest filled level, and a level under it means that the holes would rather be in the band. Two charges' forms may lie at different places, and what is calculated from both then includes the energy of that move. A site that has no such form, as one that traps nothing, has no value. Two sites that lead to one form count once. The methods share their sites, so they can agree on a difference that is only the sites' scatter. At 30 sites of ten such defects in three compositions, r²SCAN's search was repeated with up to twice the starts and other random shakes. Of their 55 forms, 51 kept their energy within 0.05 eV. The other four differed by 0.3 to 0.5 eV (20 to 35% of r²SCAN's mean gap), two each way, so a search can miss a lower form. In cells four times as large, relaxed again in r²SCAN at the lower cutoff and with no new search, 55 formation energies moved by 0.13 eV, and 39 levels by 0.12 (root mean squares; both about 9% of that gap). Those of charged added O, of two holes and of two trapped electrons moved by up to 0.5. At the same structures, 16 r²SCAN levels differed in VASP by 0.04 eV, and 47 formation energies by 0.08 (root mean squares; 3 and 6% of that gap). From each method's conduction edge, 27 two-electron levels of added O, and of N, F or Cl in an O's place, lay on average 0.60 eV higher in r²SCAN than in the RPA with G₀W₀'s edge, and 0.42 higher in HSE06 (20 and 14% of G₀W₀'s gap). DD-PBE0's and HISS's differed from the RPA's by 2 and 4% of it (root mean squares). No energy or level of this defect in an amorphous film was compared with a measurement, so those and their trends with composition are unchecked. We found no sound measured energy of a peroxide of In, Ga or Zn. In crystals, the enthalpies of making Li₂O₂, SrO₂ and BaO₂ from their metals' oxides and O₂ were compared with measured ones, at 298 K and with r²SCAN's harmonic modes. HSE06's were too high by 0.29 eV for each added O (a root mean square; 49% of their size), which misses our bar of 0.2 eV, DD-PBE0's by 49%, HISS's by 41% and r²SCAN's by 27%. HSE06's changes between metals were off by 17% of the measured changes, within our bar of 50%. HSE06's gap of amorphous InGaZnO₄ is 21% under measured ones, and DD-PBE0's and HISS's are 8 to 9% over."], "members": [{"member": "In:Ga:Zn = 2:0:1, cooled at 30 K/ps", "note": "Over 7 of 8 sites, with a standard error of about 0.10. Hops were searched at 8 sites, which lets a form settle lower.", "r²SCAN": -0.32, "HSE06": -0.58, "DD-PBE0": -0.87, "HISS": -1.11, "HSE06, relaxed": -0.6}, {"member": "In:Ga:Zn = 5:1:3, cooled at 10 K/ps", "note": "Over 6 of 6 sites, with a standard error of about 0.16. Hops were searched at 6 sites, which lets a form settle lower.", "r²SCAN": -0.33, "HSE06": -0.59, "DD-PBE0": -0.92, "HISS": -1.1, "HSE06, relaxed": -0.61}, {"member": "In:Ga:Zn = 3:1:2, cooled at 10 K/ps", "note": "Over 6 of 7 sites, with a standard error of about 0.18. Hops were searched at 6 sites, which lets a form settle lower.", "r²SCAN": -0.26, "HSE06": -0.46, "DD-PBE0": -0.81, "HISS": -0.93, "HSE06, relaxed": -0.49}, {"member": "In:Ga:Zn = 4:2:3, cooled at 10 K/ps", "note": "Over 6 of 6 sites, with a standard error of about 0.08. Hops were searched at 6 sites, which lets a form settle lower.", "r²SCAN": -0.52, "HSE06": -0.81, "DD-PBE0": -1.19, "HISS": -1.33, "HSE06, relaxed": -0.82}, {"member": "In:Ga:Zn = 1:1:1, cooled at 10 K/ps", "note": "Over 7 of 8 sites, with a standard error of about 0.14. Hops were searched at 8 sites, which lets a form settle lower.", "r²SCAN": -0.55, "HSE06": -0.76, "DD-PBE0": -1.18, "HISS": -1.24, "HSE06, relaxed": -0.79}, {"member": "In:Ga:Zn = 1:3:2, cooled at 10 K/ps", "note": "Over 8 of 8 sites, with a standard error of about 0.14. Hops were searched at 8 sites, which lets a form settle lower.", "r²SCAN": -0.58, "HSE06": -0.85, "DD-PBE0": -1.34, "HISS": -1.33, "HSE06, relaxed": -0.88}, {"member": "In:Ga:Zn = 0:2:1, cooled at 10 K/ps", "note": "Over 8 of 8 sites, with a standard error of about 0.16. Hops were searched at 8 sites, which lets a form settle lower.", "r²SCAN": -0.72, "HSE06": -1.0, "DD-PBE0": -1.55, "HISS": -1.42, "HSE06, relaxed": -1.01}], "agreement": {"margin": 0.25, "all methods": {"on_each_member's_sign": {"agree": 7, "disagree": 0}, "on_each_pair's_order": {"agree": 6, "disagree": 0, "too_close_to_tell": 15}}, "HSE06 against r²SCAN": {"on_each_member's_sign": {"agree": 7, "disagree": 0}, "on_each_pair's_order": {"agree": 7, "disagree": 0, "too_close_to_tell": 14}, "mean_difference": -0.253, "mean_absolute_difference_as_percent_of_the_mean_size": 54.0, "mean_absolute_difference_in_changes_between_members_as_percent_of_their_mean_size": null}, "DD-PBE0 against r²SCAN": {"on_each_member's_sign": {"agree": 7, "disagree": 0}, "on_each_pair's_order": {"agree": 7, "disagree": 0, "too_close_to_tell": 14}, "mean_difference": -0.654, "mean_absolute_difference_as_percent_of_the_mean_size": 139.6, "mean_absolute_difference_in_changes_between_members_as_percent_of_their_mean_size": null}, "HISS against r²SCAN": {"on_each_member's_sign": {"agree": 7, "disagree": 0}, "on_each_pair's_order": {"agree": 6, "disagree": 0, "too_close_to_tell": 15}, "mean_difference": -0.74, "mean_absolute_difference_as_percent_of_the_mean_size": 157.9, "mean_absolute_difference_in_changes_between_members_as_percent_of_their_mean_size": null}, "HSE06, relaxed against r²SCAN": {"on_each_member's_sign": {"agree": 7, "disagree": 0}, "on_each_pair's_order": {"agree": 7, "disagree": 0, "too_close_to_tell": 14}, "mean_difference": -0.274, "mean_absolute_difference_as_percent_of_the_mean_size": 58.5, "mean_absolute_difference_in_changes_between_members_as_percent_of_their_mean_size": null}}}, {"quantity": "the mean over sites of the level (−1/−2) from the conduction edge, in eV", "methods_and_checks": ["Plane-wave PAW DFT in our DFT code, in periodic amorphous cells of about 72 metal atoms that a learned potential quenched and r²SCAN relaxed. r²SCAN found the structures, and the hybrids are single points there. DD-PBE0 has 1/ε∞ of exact exchange, and HISS is a double range-separated hybrid. Each site is an O that was chosen beside its cell's widest void. \"HSE06, relaxed\" is no single point, but has each structure converged again in HSE06. At each charge DFT relaxed starting structures about the site. Where a first round of those gave a form of the wanted sort, with an even number of electrons, a learned potential proposed more. The lowest form of that sort was taken, which needn't be the lowest in the cell. Where hops were searched, it then settled, step by step, into any lower minimum that it reaches with its charge kept, either over less than 0.2 eV or, if that minimum is no hop away, by a way no higher than its lowest hop. The film wasn't annealed about it. The two added O stay bonded: as a molecule at 0, a superoxide at −1 and a peroxide at −2. Unlike other even forms, the molecule was relaxed with spin, as a triplet, and has to keep at least 1.4 of its spin of 2 on its own atoms. Two separate added O may lie lower, and so may the charge −4, as two oxide ions. The first starts lay within about 3.5 Å of the chosen O, and were followed wherever they relaxed to. No dispersion correction was added, which would lower a molecule's energy in the film. Its turning and rattling are treated as harmonic vibrations, which is crude in a wide void. A formation energy has the Fermi level at the same method's conduction edge, counts O from ½O₂ at rest, and has Kumagai and Oba's correction for a charge's images. A level (q/q′) is the Fermi level at which those charges' lowest forms tie. Unless they say otherwise, levels are counted from the same method's conduction edge in the perfect cell, with its atoms at rest, so a positive one is in the band. The valence edge is that cell's highest filled level, and a level under it means that the holes would rather be in the band. Two charges' forms may lie at different places, and what is calculated from both then includes the energy of that move. A site that has no such form, as one that traps nothing, has no value. Two sites that lead to one form count once. The methods share their sites, so they can agree on a difference that is only the sites' scatter. At 30 sites of ten such defects in three compositions, r²SCAN's search was repeated with up to twice the starts and other random shakes. Of their 55 forms, 51 kept their energy within 0.05 eV. The other four differed by 0.3 to 0.5 eV (20 to 35% of r²SCAN's mean gap), two each way, so a search can miss a lower form. In cells four times as large, relaxed again in r²SCAN at the lower cutoff and with no new search, 55 formation energies moved by 0.13 eV, and 39 levels by 0.12 (root mean squares; both about 9% of that gap). Those of charged added O, of two holes and of two trapped electrons moved by up to 0.5. At the same structures, 16 r²SCAN levels differed in VASP by 0.04 eV, and 47 formation energies by 0.08 (root mean squares; 3 and 6% of that gap). From each method's conduction edge, 27 two-electron levels of added O, and of N, F or Cl in an O's place, lay on average 0.60 eV higher in r²SCAN than in the RPA with G₀W₀'s edge, and 0.42 higher in HSE06 (20 and 14% of G₀W₀'s gap). DD-PBE0's and HISS's differed from the RPA's by 2 and 4% of it (root mean squares). No energy or level of this defect in an amorphous film was compared with a measurement, so those and their trends with composition are unchecked. We found no sound measured energy of a peroxide of In, Ga or Zn. In crystals, the enthalpies of making Li₂O₂, SrO₂ and BaO₂ from their metals' oxides and O₂ were compared with measured ones, at 298 K and with r²SCAN's harmonic modes. HSE06's were too high by 0.29 eV for each added O (a root mean square; 49% of their size), which misses our bar of 0.2 eV, DD-PBE0's by 49%, HISS's by 41% and r²SCAN's by 27%. HSE06's changes between metals were off by 17% of the measured changes, within our bar of 50%. HSE06's gap of amorphous InGaZnO₄ is 21% under measured ones, and DD-PBE0's and HISS's are 8 to 9% over."], "members": [{"member": "In:Ga:Zn = 2:0:1, cooled at 30 K/ps", "note": "Over 7 of 8 sites, with a standard error of about 0.14. Hops were searched at 8 sites, which lets a form settle lower.", "r²SCAN": -0.1, "HSE06": -0.26, "DD-PBE0": -0.55, "HISS": -0.7, "HSE06, relaxed": -0.28}, {"member": "In:Ga:Zn = 5:1:3, cooled at 10 K/ps", "note": "Over 5 of 6 sites, with a standard error of about 0.14. Hops were searched at 6 sites, which lets a form settle lower.", "r²SCAN": 0.05, "HSE06": -0.11, "DD-PBE0": -0.43, "HISS": -0.54, "HSE06, relaxed": -0.16}, {"member": "In:Ga:Zn = 3:1:2, cooled at 10 K/ps", "note": "Over 6 of 7 sites, with a standard error of about 0.16. Hops were searched at 6 sites, which lets a form settle lower.", "r²SCAN": -0.15, "HSE06": -0.32, "DD-PBE0": -0.66, "HISS": -0.78, "HSE06, relaxed": -0.36}, {"member": "In:Ga:Zn = 4:2:3, cooled at 10 K/ps", "note": "Over 6 of 6 sites, with a standard error of about 0.13. Hops were searched at 6 sites, which lets a form settle lower.", "r²SCAN": -0.13, "HSE06": -0.28, "DD-PBE0": -0.64, "HISS": -0.64, "HSE06, relaxed": -0.31}, {"member": "In:Ga:Zn = 1:1:1, cooled at 10 K/ps", "note": "Over 8 of 8 sites, with a standard error of about 0.07. Hops were searched at 8 sites, which lets a form settle lower.", "r²SCAN": -0.24, "HSE06": -0.42, "DD-PBE0": -0.81, "HISS": -0.82}, {"member": "In:Ga:Zn = 1:3:2, cooled at 10 K/ps", "note": "Over 8 of 8 sites, with a standard error of about 0.08. Hops were searched at 8 sites, which lets a form settle lower.", "r²SCAN": -0.41, "HSE06": -0.58, "DD-PBE0": -1.05, "HISS": -0.98, "HSE06, relaxed": -0.61}, {"member": "In:Ga:Zn = 0:2:1, cooled at 10 K/ps", "note": "Over 8 of 8 sites, with a standard error of about 0.12. Hops were searched at 8 sites, which lets a form settle lower.", "r²SCAN": -0.63, "HSE06": -0.85, "DD-PBE0": -1.41, "HISS": -1.26, "HSE06, relaxed": -0.88}], "agreement": {"margin": 0.23, "all methods": {"on_each_member's_sign": {"agree": 3, "disagree": 0, "too_close_to_tell": 4}, "on_each_pair's_order": {"agree": 9, "disagree": 0, "too_close_to_tell": 12}}, "HSE06 against r²SCAN": {"on_each_member's_sign": {"agree": 3, "disagree": 0, "too_close_to_tell": 4}, "on_each_pair's_order": {"agree": 10, "disagree": 0, "too_close_to_tell": 11}, "mean_difference": -0.173, "mean_absolute_difference_as_percent_of_the_mean_size": 70.8, "mean_absolute_difference_in_changes_between_members_as_percent_of_their_mean_size": 9.4}, "DD-PBE0 against r²SCAN": {"on_each_member's_sign": {"agree": 3, "disagree": 0, "too_close_to_tell": 4}, "on_each_pair's_order": {"agree": 10, "disagree": 0, "too_close_to_tell": 11}, "mean_difference": -0.563, "mean_absolute_difference_as_percent_of_the_mean_size": 230.4, "mean_absolute_difference_in_changes_between_members_as_percent_of_their_mean_size": 49.5}, "HISS against r²SCAN": {"on_each_member's_sign": {"agree": 3, "disagree": 0, "too_close_to_tell": 4}, "on_each_pair's_order": {"agree": 9, "disagree": 0, "too_close_to_tell": 12}, "mean_difference": -0.587, "mean_absolute_difference_as_percent_of_the_mean_size": 240.4, "mean_absolute_difference_in_changes_between_members_as_percent_of_their_mean_size": 18.1}, "HSE06, relaxed against r²SCAN": {"on_each_member's_sign": {"agree": 2, "disagree": 0, "too_close_to_tell": 4}, "on_each_pair's_order": {"agree": 8, "disagree": 0, "too_close_to_tell": 7}, "mean_difference": -0.205, "mean_absolute_difference_as_percent_of_the_mean_size": 83.7, "mean_absolute_difference_in_changes_between_members_as_percent_of_their_mean_size": 10.3}}}, {"quantity": "the mean over sites of the correlation energy U, which is the second electron's level less the first's, in eV", "methods_and_checks": ["Plane-wave PAW DFT in our DFT code, in periodic amorphous cells of about 72 metal atoms that a learned potential quenched and r²SCAN relaxed. r²SCAN found the structures, and the hybrids are single points there. DD-PBE0 has 1/ε∞ of exact exchange, and HISS is a double range-separated hybrid. Each site is an O that was chosen beside its cell's widest void. \"HSE06, relaxed\" is no single point, but has each structure converged again in HSE06. At each charge DFT relaxed starting structures about the site. Where a first round of those gave a form of the wanted sort, with an even number of electrons, a learned potential proposed more. The lowest form of that sort was taken, which needn't be the lowest in the cell. Where hops were searched, it then settled, step by step, into any lower minimum that it reaches with its charge kept, either over less than 0.2 eV or, if that minimum is no hop away, by a way no higher than its lowest hop. The film wasn't annealed about it. The two added O stay bonded: as a molecule at 0, a superoxide at −1 and a peroxide at −2. Unlike other even forms, the molecule was relaxed with spin, as a triplet, and has to keep at least 1.4 of its spin of 2 on its own atoms. Two separate added O may lie lower, and so may the charge −4, as two oxide ions. The first starts lay within about 3.5 Å of the chosen O, and were followed wherever they relaxed to. No dispersion correction was added, which would lower a molecule's energy in the film. Its turning and rattling are treated as harmonic vibrations, which is crude in a wide void. A formation energy has the Fermi level at the same method's conduction edge, counts O from ½O₂ at rest, and has Kumagai and Oba's correction for a charge's images. A level (q/q′) is the Fermi level at which those charges' lowest forms tie. Unless they say otherwise, levels are counted from the same method's conduction edge in the perfect cell, with its atoms at rest, so a positive one is in the band. The valence edge is that cell's highest filled level, and a level under it means that the holes would rather be in the band. Two charges' forms may lie at different places, and what is calculated from both then includes the energy of that move. A site that has no such form, as one that traps nothing, has no value. Two sites that lead to one form count once. The methods share their sites, so they can agree on a difference that is only the sites' scatter. At 30 sites of ten such defects in three compositions, r²SCAN's search was repeated with up to twice the starts and other random shakes. Of their 55 forms, 51 kept their energy within 0.05 eV. The other four differed by 0.3 to 0.5 eV (20 to 35% of r²SCAN's mean gap), two each way, so a search can miss a lower form. In cells four times as large, relaxed again in r²SCAN at the lower cutoff and with no new search, 55 formation energies moved by 0.13 eV, and 39 levels by 0.12 (root mean squares; both about 9% of that gap). Those of charged added O, of two holes and of two trapped electrons moved by up to 0.5. At the same structures, 16 r²SCAN levels differed in VASP by 0.04 eV, and 47 formation energies by 0.08 (root mean squares; 3 and 6% of that gap). From each method's conduction edge, 27 two-electron levels of added O, and of N, F or Cl in an O's place, lay on average 0.60 eV higher in r²SCAN than in the RPA with G₀W₀'s edge, and 0.42 higher in HSE06 (20 and 14% of G₀W₀'s gap). DD-PBE0's and HISS's differed from the RPA's by 2 and 4% of it (root mean squares). No energy or level of this defect in an amorphous film was compared with a measurement, so those and their trends with composition are unchecked. We found no sound measured energy of a peroxide of In, Ga or Zn. In crystals, the enthalpies of making Li₂O₂, SrO₂ and BaO₂ from their metals' oxides and O₂ were compared with measured ones, at 298 K and with r²SCAN's harmonic modes. HSE06's were too high by 0.29 eV for each added O (a root mean square; 49% of their size), which misses our bar of 0.2 eV, DD-PBE0's by 49%, HISS's by 41% and r²SCAN's by 27%. HSE06's changes between metals were off by 17% of the measured changes, within our bar of 50%. HSE06's gap of amorphous InGaZnO₄ is 21% under measured ones, and DD-PBE0's and HISS's are 8 to 9% over."], "members": [{"member": "In:Ga:Zn = 2:0:1, cooled at 30 K/ps", "note": "Over 7 of 8 sites, with a standard error of about 0.16. Hops were searched at 8 sites, which lets a form settle lower.", "r²SCAN": 0.22, "HSE06": 0.32, "DD-PBE0": 0.32, "HISS": 0.41, "HSE06, relaxed": 0.32}, {"member": "In:Ga:Zn = 5:1:3, cooled at 10 K/ps", "note": "Over 5 of 6 sites, with a standard error of about 0.13. Hops were searched at 6 sites, which lets a form settle lower.", "r²SCAN": 0.4, "HSE06": 0.52, "DD-PBE0": 0.53, "HISS": 0.6, "HSE06, relaxed": 0.48}, {"member": "In:Ga:Zn = 3:1:2, cooled at 10 K/ps", "note": "Over 6 of 7 sites, with a standard error of about 0.19. Hops were searched at 6 sites, which lets a form settle lower.", "r²SCAN": 0.11, "HSE06": 0.14, "DD-PBE0": 0.15, "HISS": 0.15, "HSE06, relaxed": 0.13}, {"member": "In:Ga:Zn = 4:2:3, cooled at 10 K/ps", "note": "Over 6 of 6 sites, with a standard error of about 0.07. Hops were searched at 6 sites, which lets a form settle lower.", "r²SCAN": 0.39, "HSE06": 0.53, "DD-PBE0": 0.55, "HISS": 0.69, "HSE06, relaxed": 0.5}, {"member": "In:Ga:Zn = 1:1:1, cooled at 10 K/ps", "note": "Over 8 of 8 sites, with a standard error of about 0.17. Hops were searched at 8 sites, which lets a form settle lower.", "r²SCAN": 0.32, "HSE06": 0.37, "DD-PBE0": 0.38, "HISS": 0.44}, {"member": "In:Ga:Zn = 1:3:2, cooled at 10 K/ps", "note": "Over 8 of 8 sites, with a standard error of about 0.13. Hops were searched at 8 sites, which lets a form settle lower.", "r²SCAN": 0.17, "HSE06": 0.27, "DD-PBE0": 0.29, "HISS": 0.35, "HSE06, relaxed": 0.27}, {"member": "In:Ga:Zn = 0:2:1, cooled at 10 K/ps", "note": "Over 8 of 8 sites, with a standard error of about 0.17. Hops were searched at 8 sites, which lets a form settle lower.", "r²SCAN": 0.08, "HSE06": 0.15, "DD-PBE0": 0.14, "HISS": 0.15, "HSE06, relaxed": 0.13}], "agreement": {"margin": 0.27, "all methods": {"on_each_member's_sign": {"agree": 3, "disagree": 0, "too_close_to_tell": 4}, "on_each_pair's_order": {"agree": 4, "disagree": 0, "too_close_to_tell": 17}}, "HSE06 against r²SCAN": {"on_each_member's_sign": {"agree": 3, "disagree": 0, "too_close_to_tell": 4}, "on_each_pair's_order": {"agree": 4, "disagree": 0, "too_close_to_tell": 17}, "mean_difference": 0.0871, "mean_absolute_difference_as_percent_of_the_mean_size": null, "mean_absolute_difference_in_changes_between_members_as_percent_of_their_mean_size": null}, "DD-PBE0 against r²SCAN": {"on_each_member's_sign": {"agree": 3, "disagree": 0, "too_close_to_tell": 4}, "on_each_pair's_order": {"agree": 4, "disagree": 0, "too_close_to_tell": 17}, "mean_difference": 0.0957, "mean_absolute_difference_as_percent_of_the_mean_size": null, "mean_absolute_difference_in_changes_between_members_as_percent_of_their_mean_size": null}, "HISS against r²SCAN": {"on_each_member's_sign": {"agree": 3, "disagree": 0, "too_close_to_tell": 4}, "on_each_pair's_order": {"agree": 4, "disagree": 0, "too_close_to_tell": 17}, "mean_difference": 0.157, "mean_absolute_difference_as_percent_of_the_mean_size": null, "mean_absolute_difference_in_changes_between_members_as_percent_of_their_mean_size": null}, "HSE06, relaxed against r²SCAN": {"on_each_member's_sign": {"agree": 2, "disagree": 0, "too_close_to_tell": 4}, "on_each_pair's_order": {"agree": 4, "disagree": 0, "too_close_to_tell": 11}, "mean_difference": 0.0767, "mean_absolute_difference_as_percent_of_the_mean_size": null, "mean_absolute_difference_in_changes_between_members_as_percent_of_their_mean_size": null}}}, {"quantity": "the mean over sites of the formation energy at charge 0, in eV", "methods_and_checks": ["Plane-wave PAW DFT in our DFT code, in periodic amorphous cells of about 72 metal atoms that a learned potential quenched and r²SCAN relaxed. r²SCAN found the structures, and the hybrids are single points there. DD-PBE0 has 1/ε∞ of exact exchange, and HISS is a double range-separated hybrid. Each site is an O that was chosen beside its cell's widest void. \"HSE06, relaxed\" is no single point, but has each structure converged again in HSE06. At each charge DFT relaxed starting structures about the site. Where a first round of those gave a form of the wanted sort, with an even number of electrons, a learned potential proposed more. The lowest form of that sort was taken, which needn't be the lowest in the cell. Where hops were searched, it then settled, step by step, into any lower minimum that it reaches with its charge kept, either over less than 0.2 eV or, if that minimum is no hop away, by a way no higher than its lowest hop. The film wasn't annealed about it. The two added O stay bonded: as a molecule at 0, a superoxide at −1 and a peroxide at −2. Unlike other even forms, the molecule was relaxed with spin, as a triplet, and has to keep at least 1.4 of its spin of 2 on its own atoms. Two separate added O may lie lower, and so may the charge −4, as two oxide ions. The first starts lay within about 3.5 Å of the chosen O, and were followed wherever they relaxed to. No dispersion correction was added, which would lower a molecule's energy in the film. Its turning and rattling are treated as harmonic vibrations, which is crude in a wide void. A formation energy has the Fermi level at the same method's conduction edge, counts O from ½O₂ at rest, and has Kumagai and Oba's correction for a charge's images. A level (q/q′) is the Fermi level at which those charges' lowest forms tie. Unless they say otherwise, levels are counted from the same method's conduction edge in the perfect cell, with its atoms at rest, so a positive one is in the band. The valence edge is that cell's highest filled level, and a level under it means that the holes would rather be in the band. Two charges' forms may lie at different places, and what is calculated from both then includes the energy of that move. A site that has no such form, as one that traps nothing, has no value. Two sites that lead to one form count once. The methods share their sites, so they can agree on a difference that is only the sites' scatter. At 30 sites of ten such defects in three compositions, r²SCAN's search was repeated with up to twice the starts and other random shakes. Of their 55 forms, 51 kept their energy within 0.05 eV. The other four differed by 0.3 to 0.5 eV (20 to 35% of r²SCAN's mean gap), two each way, so a search can miss a lower form. In cells four times as large, relaxed again in r²SCAN at the lower cutoff and with no new search, 55 formation energies moved by 0.13 eV, and 39 levels by 0.12 (root mean squares; both about 9% of that gap). Those of charged added O, of two holes and of two trapped electrons moved by up to 0.5. At the same structures, 16 r²SCAN levels differed in VASP by 0.04 eV, and 47 formation energies by 0.08 (root mean squares; 3 and 6% of that gap). From each method's conduction edge, 27 two-electron levels of added O, and of N, F or Cl in an O's place, lay on average 0.60 eV higher in r²SCAN than in the RPA with G₀W₀'s edge, and 0.42 higher in HSE06 (20 and 14% of G₀W₀'s gap). DD-PBE0's and HISS's differed from the RPA's by 2 and 4% of it (root mean squares). No energy or level of this defect in an amorphous film was compared with a measurement, so those and their trends with composition are unchecked. We found no sound measured energy of a peroxide of In, Ga or Zn. In crystals, the enthalpies of making Li₂O₂, SrO₂ and BaO₂ from their metals' oxides and O₂ were compared with measured ones, at 298 K and with r²SCAN's harmonic modes. HSE06's were too high by 0.29 eV for each added O (a root mean square; 49% of their size), which misses our bar of 0.2 eV, DD-PBE0's by 49%, HISS's by 41% and r²SCAN's by 27%. HSE06's changes between metals were off by 17% of the measured changes, within our bar of 50%. HSE06's gap of amorphous InGaZnO₄ is 21% under measured ones, and DD-PBE0's and HISS's are 8 to 9% over."], "members": [{"member": "In:Ga:Zn = 2:0:1, cooled at 30 K/ps", "note": "Over 8 of 8 sites, with a standard error of about 0.12. Hops were searched at 8 sites, which lets a form settle lower.", "r²SCAN": 0.8, "HSE06": 1.31, "DD-PBE0": 1.3, "HISS": 1.23, "HSE06, relaxed": 1.29}, {"member": "In:Ga:Zn = 5:1:3, cooled at 10 K/ps", "note": "Over 6 of 6 sites, with a standard error of about 0.21. Hops were searched at 6 sites, which lets a form settle lower.", "r²SCAN": 0.69, "HSE06": 1.22, "DD-PBE0": 1.21, "HISS": 1.16, "HSE06, relaxed": 1.18}, {"member": "In:Ga:Zn = 3:1:2, cooled at 10 K/ps", "note": "Over 7 of 7 sites, with a standard error of about 0.24. Hops were searched at 6 sites, which lets a form settle lower.", "r²SCAN": 0.76, "HSE06": 1.25, "DD-PBE0": 1.24, "HISS": 1.19, "HSE06, relaxed": 1.23}, {"member": "In:Ga:Zn = 4:2:3, cooled at 10 K/ps", "note": "Over 6 of 6 sites, with a standard error of about 0.14. Hops were searched at 6 sites, which lets a form settle lower.", "r²SCAN": 0.86, "HSE06": 1.41, "DD-PBE0": 1.4, "HISS": 1.4, "HSE06, relaxed": 1.38}, {"member": "In:Ga:Zn = 1:1:1, cooled at 10 K/ps", "note": "Over 8 of 8 sites, with a standard error of about 0.15. Hops were searched at 8 sites, which lets a form settle lower.", "r²SCAN": 0.59, "HSE06": 1.03, "DD-PBE0": 1.01, "HISS": 0.94, "HSE06, relaxed": 1.01}, {"member": "In:Ga:Zn = 1:3:2, cooled at 10 K/ps", "note": "Over 8 of 8 sites, with a standard error of about 0.10. Hops were searched at 8 sites, which lets a form settle lower.", "r²SCAN": 0.61, "HSE06": 1.08, "DD-PBE0": 1.06, "HISS": 1.03, "HSE06, relaxed": 1.06}, {"member": "In:Ga:Zn = 0:2:1, cooled at 10 K/ps", "note": "Over 8 of 8 sites, with a standard error of about 0.12. Hops were searched at 8 sites, which lets a form settle lower.", "r²SCAN": 0.31, "HSE06": 0.72, "DD-PBE0": 0.7, "HISS": 0.66, "HSE06, relaxed": 0.71}], "agreement": {"margin": 0.34, "all methods": {"on_each_member's_sign": {"agree": 6, "disagree": 0, "too_close_to_tell": 1}, "on_each_pair's_order": {"agree": 4, "disagree": 0, "too_close_to_tell": 17}}, "HSE06 against r²SCAN": {"on_each_member's_sign": {"agree": 6, "disagree": 0, "too_close_to_tell": 1}, "on_each_pair's_order": {"agree": 4, "disagree": 0, "too_close_to_tell": 17}, "mean_difference": 0.486, "mean_absolute_difference_as_percent_of_the_mean_size": 73.6, "mean_absolute_difference_in_changes_between_members_as_percent_of_their_mean_size": null}, "DD-PBE0 against r²SCAN": {"on_each_member's_sign": {"agree": 6, "disagree": 0, "too_close_to_tell": 1}, "on_each_pair's_order": {"agree": 4, "disagree": 0, "too_close_to_tell": 17}, "mean_difference": 0.471, "mean_absolute_difference_as_percent_of_the_mean_size": 71.4, "mean_absolute_difference_in_changes_between_members_as_percent_of_their_mean_size": null}, "HISS against r²SCAN": {"on_each_member's_sign": {"agree": 6, "disagree": 0, "too_close_to_tell": 1}, "on_each_pair's_order": {"agree": 4, "disagree": 0, "too_close_to_tell": 17}, "mean_difference": 0.427, "mean_absolute_difference_as_percent_of_the_mean_size": 64.7, "mean_absolute_difference_in_changes_between_members_as_percent_of_their_mean_size": null}, "HSE06, relaxed against r²SCAN": {"on_each_member's_sign": {"agree": 6, "disagree": 0, "too_close_to_tell": 1}, "on_each_pair's_order": {"agree": 4, "disagree": 0, "too_close_to_tell": 17}, "mean_difference": 0.463, "mean_absolute_difference_as_percent_of_the_mean_size": 70.1, "mean_absolute_difference_in_changes_between_members_as_percent_of_their_mean_size": null}}}, {"quantity": "the mean over sites of the formation energy at charge −1, in eV", "methods_and_checks": ["Plane-wave PAW DFT in our DFT code, in periodic amorphous cells of about 72 metal atoms that a learned potential quenched and r²SCAN relaxed. r²SCAN found the structures, and the hybrids are single points there. DD-PBE0 has 1/ε∞ of exact exchange, and HISS is a double range-separated hybrid. Each site is an O that was chosen beside its cell's widest void. \"HSE06, relaxed\" is no single point, but has each structure converged again in HSE06. At each charge DFT relaxed starting structures about the site. Where a first round of those gave a form of the wanted sort, with an even number of electrons, a learned potential proposed more. The lowest form of that sort was taken, which needn't be the lowest in the cell. Where hops were searched, it then settled, step by step, into any lower minimum that it reaches with its charge kept, either over less than 0.2 eV or, if that minimum is no hop away, by a way no higher than its lowest hop. The film wasn't annealed about it. The two added O stay bonded: as a molecule at 0, a superoxide at −1 and a peroxide at −2. Unlike other even forms, the molecule was relaxed with spin, as a triplet, and has to keep at least 1.4 of its spin of 2 on its own atoms. Two separate added O may lie lower, and so may the charge −4, as two oxide ions. The first starts lay within about 3.5 Å of the chosen O, and were followed wherever they relaxed to. No dispersion correction was added, which would lower a molecule's energy in the film. Its turning and rattling are treated as harmonic vibrations, which is crude in a wide void. A formation energy has the Fermi level at the same method's conduction edge, counts O from ½O₂ at rest, and has Kumagai and Oba's correction for a charge's images. A level (q/q′) is the Fermi level at which those charges' lowest forms tie. Unless they say otherwise, levels are counted from the same method's conduction edge in the perfect cell, with its atoms at rest, so a positive one is in the band. The valence edge is that cell's highest filled level, and a level under it means that the holes would rather be in the band. Two charges' forms may lie at different places, and what is calculated from both then includes the energy of that move. A site that has no such form, as one that traps nothing, has no value. Two sites that lead to one form count once. The methods share their sites, so they can agree on a difference that is only the sites' scatter. At 30 sites of ten such defects in three compositions, r²SCAN's search was repeated with up to twice the starts and other random shakes. Of their 55 forms, 51 kept their energy within 0.05 eV. The other four differed by 0.3 to 0.5 eV (20 to 35% of r²SCAN's mean gap), two each way, so a search can miss a lower form. In cells four times as large, relaxed again in r²SCAN at the lower cutoff and with no new search, 55 formation energies moved by 0.13 eV, and 39 levels by 0.12 (root mean squares; both about 9% of that gap). Those of charged added O, of two holes and of two trapped electrons moved by up to 0.5. At the same structures, 16 r²SCAN levels differed in VASP by 0.04 eV, and 47 formation energies by 0.08 (root mean squares; 3 and 6% of that gap). From each method's conduction edge, 27 two-electron levels of added O, and of N, F or Cl in an O's place, lay on average 0.60 eV higher in r²SCAN than in the RPA with G₀W₀'s edge, and 0.42 higher in HSE06 (20 and 14% of G₀W₀'s gap). DD-PBE0's and HISS's differed from the RPA's by 2 and 4% of it (root mean squares). No energy or level of this defect in an amorphous film was compared with a measurement, so those and their trends with composition are unchecked. We found no sound measured energy of a peroxide of In, Ga or Zn. In crystals, the enthalpies of making Li₂O₂, SrO₂ and BaO₂ from their metals' oxides and O₂ were compared with measured ones, at 298 K and with r²SCAN's harmonic modes. HSE06's were too high by 0.29 eV for each added O (a root mean square; 49% of their size), which misses our bar of 0.2 eV, DD-PBE0's by 49%, HISS's by 41% and r²SCAN's by 27%. HSE06's changes between metals were off by 17% of the measured changes, within our bar of 50%. HSE06's gap of amorphous InGaZnO₄ is 21% under measured ones, and DD-PBE0's and HISS's are 8 to 9% over."], "members": [{"member": "In:Ga:Zn = 2:0:1, cooled at 30 K/ps", "note": "Over 7 of 8 sites, with a standard error of about 0.16. Hops were searched at 8 sites, which lets a form settle lower.", "r²SCAN": 0.46, "HSE06": 0.75, "DD-PBE0": 0.45, "HISS": 0.15, "HSE06, relaxed": 0.69}, {"member": "In:Ga:Zn = 5:1:3, cooled at 10 K/ps", "note": "Over 6 of 6 sites, with a standard error of about 0.12. Hops were searched at 6 sites, which lets a form settle lower.", "r²SCAN": 0.36, "HSE06": 0.63, "DD-PBE0": 0.29, "HISS": 0.06, "HSE06, relaxed": 0.57}, {"member": "In:Ga:Zn = 3:1:2, cooled at 10 K/ps", "note": "Over 6 of 7 sites, with a standard error of about 0.12. Hops were searched at 6 sites, which lets a form settle lower.", "r²SCAN": 0.41, "HSE06": 0.68, "DD-PBE0": 0.32, "HISS": 0.14, "HSE06, relaxed": 0.64}, {"member": "In:Ga:Zn = 4:2:3, cooled at 10 K/ps", "note": "Over 6 of 6 sites, with a standard error of about 0.20. Hops were searched at 6 sites, which lets a form settle lower.", "r²SCAN": 0.34, "HSE06": 0.61, "DD-PBE0": 0.22, "HISS": 0.07, "HSE06, relaxed": 0.56}, {"member": "In:Ga:Zn = 1:1:1, cooled at 10 K/ps", "note": "Over 7 of 8 sites, with a standard error of about 0.11. Hops were searched at 8 sites, which lets a form settle lower.", "r²SCAN": 0.01, "HSE06": 0.22, "DD-PBE0": -0.22, "HISS": -0.36, "HSE06, relaxed": 0.18}, {"member": "In:Ga:Zn = 1:3:2, cooled at 10 K/ps", "note": "Over 8 of 8 sites, with a standard error of about 0.10. Hops were searched at 8 sites, which lets a form settle lower.", "r²SCAN": 0.03, "HSE06": 0.23, "DD-PBE0": -0.28, "HISS": -0.3, "HSE06, relaxed": 0.18}, {"member": "In:Ga:Zn = 0:2:1, cooled at 10 K/ps", "note": "Over 8 of 8 sites, with a standard error of about 0.11. Hops were searched at 8 sites, which lets a form settle lower.", "r²SCAN": -0.41, "HSE06": -0.28, "DD-PBE0": -0.85, "HISS": -0.75, "HSE06, relaxed": -0.31}], "agreement": {"margin": 0.28, "all methods": {"on_each_member's_sign": {"agree": 0, "disagree": 0, "too_close_to_tell": 7}, "on_each_pair's_order": {"agree": 14, "disagree": 0, "too_close_to_tell": 7}}, "HSE06 against r²SCAN": {"on_each_member's_sign": {"agree": 4, "disagree": 0, "too_close_to_tell": 3}, "on_each_pair's_order": {"agree": 14, "disagree": 0, "too_close_to_tell": 7}, "mean_difference": 0.234, "mean_absolute_difference_as_percent_of_the_mean_size": 81.2, "mean_absolute_difference_in_changes_between_members_as_percent_of_their_mean_size": 18.2}, "DD-PBE0 against r²SCAN": {"on_each_member's_sign": {"agree": 4, "disagree": 0, "too_close_to_tell": 3}, "on_each_pair's_order": {"agree": 14, "disagree": 0, "too_close_to_tell": 7}, "mean_difference": -0.181, "mean_absolute_difference_as_percent_of_the_mean_size": 62.9, "mean_absolute_difference_in_changes_between_members_as_percent_of_their_mean_size": 51.1}, "HISS against r²SCAN": {"on_each_member's_sign": {"agree": 1, "disagree": 0, "too_close_to_tell": 6}, "on_each_pair's_order": {"agree": 14, "disagree": 0, "too_close_to_tell": 7}, "mean_difference": -0.313, "mean_absolute_difference_as_percent_of_the_mean_size": 108.4, "mean_absolute_difference_in_changes_between_members_as_percent_of_their_mean_size": 12.6}, "HSE06, relaxed against r²SCAN": {"on_each_member's_sign": {"agree": 5, "disagree": 0, "too_close_to_tell": 2}, "on_each_pair's_order": {"agree": 14, "disagree": 0, "too_close_to_tell": 7}, "mean_difference": 0.187, "mean_absolute_difference_as_percent_of_the_mean_size": 64.9, "mean_absolute_difference_in_changes_between_members_as_percent_of_their_mean_size": 16.0}}}, {"quantity": "the mean over sites of the formation energy at charge −2, in eV", "methods_and_checks": ["Plane-wave PAW DFT in our DFT code, in periodic amorphous cells of about 72 metal atoms that a learned potential quenched and r²SCAN relaxed. r²SCAN found the structures, and the hybrids are single points there. DD-PBE0 has 1/ε∞ of exact exchange, and HISS is a double range-separated hybrid. Each site is an O that was chosen beside its cell's widest void. \"HSE06, relaxed\" is no single point, but has each structure converged again in HSE06. At each charge DFT relaxed starting structures about the site. Where a first round of those gave a form of the wanted sort, with an even number of electrons, a learned potential proposed more. The lowest form of that sort was taken, which needn't be the lowest in the cell. Where hops were searched, it then settled, step by step, into any lower minimum that it reaches with its charge kept, either over less than 0.2 eV or, if that minimum is no hop away, by a way no higher than its lowest hop. The film wasn't annealed about it. The two added O stay bonded: as a molecule at 0, a superoxide at −1 and a peroxide at −2. Unlike other even forms, the molecule was relaxed with spin, as a triplet, and has to keep at least 1.4 of its spin of 2 on its own atoms. Two separate added O may lie lower, and so may the charge −4, as two oxide ions. The first starts lay within about 3.5 Å of the chosen O, and were followed wherever they relaxed to. No dispersion correction was added, which would lower a molecule's energy in the film. Its turning and rattling are treated as harmonic vibrations, which is crude in a wide void. A formation energy has the Fermi level at the same method's conduction edge, counts O from ½O₂ at rest, and has Kumagai and Oba's correction for a charge's images. A level (q/q′) is the Fermi level at which those charges' lowest forms tie. Unless they say otherwise, levels are counted from the same method's conduction edge in the perfect cell, with its atoms at rest, so a positive one is in the band. The valence edge is that cell's highest filled level, and a level under it means that the holes would rather be in the band. Two charges' forms may lie at different places, and what is calculated from both then includes the energy of that move. A site that has no such form, as one that traps nothing, has no value. Two sites that lead to one form count once. The methods share their sites, so they can agree on a difference that is only the sites' scatter. At 30 sites of ten such defects in three compositions, r²SCAN's search was repeated with up to twice the starts and other random shakes. Of their 55 forms, 51 kept their energy within 0.05 eV. The other four differed by 0.3 to 0.5 eV (20 to 35% of r²SCAN's mean gap), two each way, so a search can miss a lower form. In cells four times as large, relaxed again in r²SCAN at the lower cutoff and with no new search, 55 formation energies moved by 0.13 eV, and 39 levels by 0.12 (root mean squares; both about 9% of that gap). Those of charged added O, of two holes and of two trapped electrons moved by up to 0.5. At the same structures, 16 r²SCAN levels differed in VASP by 0.04 eV, and 47 formation energies by 0.08 (root mean squares; 3 and 6% of that gap). From each method's conduction edge, 27 two-electron levels of added O, and of N, F or Cl in an O's place, lay on average 0.60 eV higher in r²SCAN than in the RPA with G₀W₀'s edge, and 0.42 higher in HSE06 (20 and 14% of G₀W₀'s gap). DD-PBE0's and HISS's differed from the RPA's by 2 and 4% of it (root mean squares). No energy or level of this defect in an amorphous film was compared with a measurement, so those and their trends with composition are unchecked. We found no sound measured energy of a peroxide of In, Ga or Zn. In crystals, the enthalpies of making Li₂O₂, SrO₂ and BaO₂ from their metals' oxides and O₂ were compared with measured ones, at 298 K and with r²SCAN's harmonic modes. HSE06's were too high by 0.29 eV for each added O (a root mean square; 49% of their size), which misses our bar of 0.2 eV, DD-PBE0's by 49%, HISS's by 41% and r²SCAN's by 27%. HSE06's changes between metals were off by 17% of the measured changes, within our bar of 50%. HSE06's gap of amorphous InGaZnO₄ is 21% under measured ones, and DD-PBE0's and HISS's are 8 to 9% over."], "members": [{"member": "In:Ga:Zn = 2:0:1, cooled at 30 K/ps", "note": "Over 7 of 8 sites, with a standard error of about 0.18. Hops were searched at 8 sites, which lets a form settle lower.", "r²SCAN": 0.36, "HSE06": 0.49, "DD-PBE0": -0.1, "HISS": -0.55, "HSE06, relaxed": 0.4}, {"member": "In:Ga:Zn = 5:1:3, cooled at 10 K/ps", "note": "Over 5 of 6 sites, with a standard error of about 0.12. Hops were searched at 6 sites, which lets a form settle lower.", "r²SCAN": 0.47, "HSE06": 0.59, "DD-PBE0": -0.07, "HISS": -0.39, "HSE06, relaxed": 0.49}, {"member": "In:Ga:Zn = 3:1:2, cooled at 10 K/ps", "note": "Over 7 of 7 sites, with a standard error of about 0.14. Hops were searched at 6 sites, which lets a form settle lower.", "r²SCAN": 0.29, "HSE06": 0.38, "DD-PBE0": -0.32, "HISS": -0.63, "HSE06, relaxed": 0.29}, {"member": "In:Ga:Zn = 4:2:3, cooled at 10 K/ps", "note": "Over 6 of 6 sites, with a standard error of about 0.30. Hops were searched at 6 sites, which lets a form settle lower.", "r²SCAN": 0.2, "HSE06": 0.33, "DD-PBE0": -0.42, "HISS": -0.56, "HSE06, relaxed": 0.24}, {"member": "In:Ga:Zn = 1:1:1, cooled at 10 K/ps", "note": "Over 7 of 8 sites, with a standard error of about 0.12. Hops were searched at 8 sites, which lets a form settle lower.", "r²SCAN": -0.24, "HSE06": -0.19, "DD-PBE0": -1.03, "HISS": -1.16, "HSE06, relaxed": -0.28}, {"member": "In:Ga:Zn = 1:3:2, cooled at 10 K/ps", "note": "Over 8 of 8 sites, with a standard error of about 0.13. Hops were searched at 8 sites, which lets a form settle lower.", "r²SCAN": -0.38, "HSE06": -0.36, "DD-PBE0": -1.34, "HISS": -1.28, "HSE06, relaxed": -0.43}, {"member": "In:Ga:Zn = 0:2:1, cooled at 10 K/ps", "note": "Over 8 of 8 sites, with a standard error of about 0.17. Hops were searched at 8 sites, which lets a form settle lower.", "r²SCAN": -1.04, "HSE06": -1.13, "DD-PBE0": -2.26, "HISS": -2.01, "HSE06, relaxed": -1.19}], "agreement": {"margin": 0.42, "all methods": {"on_each_member's_sign": {"agree": 1, "disagree": 1, "too_close_to_tell": 5}, "on_each_pair's_order": {"agree": 14, "disagree": 0, "too_close_to_tell": 7}}, "HSE06 against r²SCAN": {"on_each_member's_sign": {"agree": 2, "disagree": 0, "too_close_to_tell": 5}, "on_each_pair's_order": {"agree": 14, "disagree": 0, "too_close_to_tell": 7}, "mean_difference": 0.0643, "mean_absolute_difference_as_percent_of_the_mean_size": 21.1, "mean_absolute_difference_in_changes_between_members_as_percent_of_their_mean_size": 14.5}, "DD-PBE0 against r²SCAN": {"on_each_member's_sign": {"agree": 1, "disagree": 0, "too_close_to_tell": 6}, "on_each_pair's_order": {"agree": 14, "disagree": 0, "too_close_to_tell": 7}, "mean_difference": -0.743, "mean_absolute_difference_as_percent_of_the_mean_size": 174.5, "mean_absolute_difference_in_changes_between_members_as_percent_of_their_mean_size": 50.5}, "HISS against r²SCAN": {"on_each_member's_sign": {"agree": 1, "disagree": 0, "too_close_to_tell": 6}, "on_each_pair's_order": {"agree": 14, "disagree": 0, "too_close_to_tell": 7}, "mean_difference": -0.891, "mean_absolute_difference_as_percent_of_the_mean_size": 209.4, "mean_absolute_difference_in_changes_between_members_as_percent_of_their_mean_size": 11.8}, "HSE06, relaxed against r²SCAN": {"on_each_member's_sign": {"agree": 2, "disagree": 0, "too_close_to_tell": 5}, "on_each_pair's_order": {"agree": 14, "disagree": 0, "too_close_to_tell": 7}, "mean_difference": -0.02, "mean_absolute_difference_as_percent_of_the_mean_size": 11.4, "mean_absolute_difference_in_changes_between_members_as_percent_of_their_mean_size": 12.4}}}, {"quantity": "the mean over sites of the barrier of the lowest hop found at charge 0 (O₂ moves to another place), in eV", "methods_and_checks": ["Plane-wave PAW DFT in our DFT code, in periodic amorphous cells of about 72 metal atoms that a learned potential quenched and r²SCAN relaxed. r²SCAN found the structures, and the hybrids are single points there. DD-PBE0 has 1/ε∞ of exact exchange, and HISS is a double range-separated hybrid. Each site is an O that was chosen beside its cell's widest void. \"HSE06, relaxed\" is no single point, but has each structure converged again in HSE06. At each charge DFT relaxed starting structures about the site. Where a first round of those gave a form of the wanted sort, with an even number of electrons, a learned potential proposed more. The lowest form of that sort was taken, which needn't be the lowest in the cell. Where hops were searched, it then settled, step by step, into any lower minimum that it reaches with its charge kept, either over less than 0.2 eV or, if that minimum is no hop away, by a way no higher than its lowest hop. The film wasn't annealed about it. The two added O stay bonded: as a molecule at 0, a superoxide at −1 and a peroxide at −2. Unlike other even forms, the molecule was relaxed with spin, as a triplet, and has to keep at least 1.4 of its spin of 2 on its own atoms. Two separate added O may lie lower, and so may the charge −4, as two oxide ions. The first starts lay within about 3.5 Å of the chosen O, and were followed wherever they relaxed to. No dispersion correction was added, which would lower a molecule's energy in the film. Its turning and rattling are treated as harmonic vibrations, which is crude in a wide void. A hop moves the defect by over 1.5 Å, or changes which anions are bonded to each other. It keeps its charge all the way, and in r²SCAN has a barrier back of at least 0.15 eV. Ways on which the charge leaves for a band weren't aimed at, and don't count. A hop may only cross the void that it's in, and leaving that can take several times as much, so the lowest doesn't show how mobile it is. It starts beside its cell's widest void, so the barriers to leaving that are probably higher than those between narrower places. Only the triplet's moves to other voids were aimed at, and at most sites only to those in which the molecule has at least 1.6 of its spin. That shuts out narrow voids, and any where it shares its spin with the film's O. A way counts if it keeps 1.4 at every minimum, though it may have less at a saddle. Splitting, or bonding to the film's O as a singlet, may be easier. A hop's barrier is r²SCAN's highest saddle over the start, with no zero-point energy or correction for images. Where it has several, those within 0.1 eV of that one were tested too, and some lower ones, as where its prefactor is large. Its rate adds the waiting time over any of them that lengthens the wait by a quarter or more in some method. An untested one may still be the slowest. A rate is along that one way, and counts no time in any minimum but the start. A hop's end may fall further. A single hop may be undone, so these aren't the activation energies of diffusion. A hop is a site's lowest of its sort in r²SCAN, even where the defect would sooner ionise. A site has no value where none of that sort was converged, and may have none where its search suggests a lower one, so those that have one needn't be typical. Nor has it one in a method in which the hop is shallow, with a filled level at its start or a counted saddle over the conduction edge or within 0.3 eV of it. Of a site's hops that end with the same sort of bonds among anions, only the lowest counts, and none does where a lower way was left unjoined. Two sites that lead to one form and hop count once. The methods share their sites, so they can agree on a difference that is only the sites' scatter. At 14 sites of seven such defects in two compositions, r²SCAN's search was repeated with about twice the starts and paths. Two, of F and Cl in an O's place, found lower starts and hadn't ended. Of the others' 14 lowest barriers, eight stayed within 0.05 eV, and six fell, by 3 to 23%, so a lower hop is often missed. Converged again in cells four times as large, in r²SCAN at the lower cutoff, 13 barriers moved by 0.06 eV (root mean square; 4% of their mean), and one of them by about 20%. Another, which moves 26 atoms, didn't converge there. At the same structures, 94 r²SCAN barriers, none of them O₂'s, differed in VASP by 0.05 eV (root mean square; 4% of their mean), and the oxide ion's by 9%. Against the RPA at the same structures, 131 barriers of F, Cl, N₂ and the oxide ion differed by 8% in r²SCAN, 4% in HSE06, 5% in DD-PBE0 and 14% in HISS (root mean squares, over their mean of 1.3 eV). These defects' prefactors weren't tested, and nor was the harmonic approximation. We know of no measured barrier or rate that is surely this defect's, so these values are unchecked."], "members": [{"member": "In:Ga:Zn = 3:1:2, cooled at 10 K/ps", "note": "Over 4 of 7 sites, with a standard error of about 0.54. Those that have it needn't be typical. At 4 of them, in some method and with electrons at the conduction edge, the defect may sooner change its charge.", "r²SCAN": 1.47, "HSE06": 1.5, "DD-PBE0": 1.5, "HISS": 1.56}, {"member": "In:Ga:Zn = 1:1:1, cooled at 10 K/ps", "note": "Over 6 of 8 sites, with a standard error of about 0.33. Those that have it needn't be typical. At 6 of them, in some method and with electrons at the conduction edge, the defect may sooner change its charge.", "r²SCAN": 1.77, "HSE06": 1.91, "DD-PBE0": 1.91, "HISS": 1.97, "HSE06, relaxed": 1.87}, {"member": "In:Ga:Zn = 1:3:2, cooled at 10 K/ps", "note": "Over 6 of 8 sites, with a standard error of about 0.45. Those that have it needn't be typical. At 6 of them, in some method and with electrons at the conduction edge, the defect may sooner change its charge.", "r²SCAN": 1.8, "HSE06": 1.9, "DD-PBE0": 1.92, "HISS": 1.96, "HSE06, relaxed": 1.88}, {"member": "In:Ga:Zn = 0:2:1, cooled at 10 K/ps", "note": "Over 8 of 8 sites, with a standard error of about 0.31. At 8 of them, in some method and with electrons at the conduction edge, the defect may sooner change its charge.", "r²SCAN": 1.37, "HSE06": 1.46, "DD-PBE0": 1.47, "HISS": 1.51}], "agreement": {"margin": 0.77, "all methods": {"on_each_member's_sign": {"agree": 4, "disagree": 0}, "on_each_pair's_order": {"agree": 0, "disagree": 0, "too_close_to_tell": 6}}, "HSE06 against r²SCAN": {"on_each_member's_sign": {"agree": 4, "disagree": 0}, "on_each_pair's_order": {"agree": 0, "disagree": 0, "too_close_to_tell": 6}, "mean_difference": 0.09, "mean_absolute_difference_as_percent_of_the_mean_size": 5.6, "mean_absolute_difference_in_changes_between_members_as_percent_of_their_mean_size": null}, "DD-PBE0 against r²SCAN": {"on_each_member's_sign": {"agree": 4, "disagree": 0}, "on_each_pair's_order": {"agree": 0, "disagree": 0, "too_close_to_tell": 6}, "mean_difference": 0.0975, "mean_absolute_difference_as_percent_of_the_mean_size": 6.1, "mean_absolute_difference_in_changes_between_members_as_percent_of_their_mean_size": null}, "HISS against r²SCAN": {"on_each_member's_sign": {"agree": 4, "disagree": 0}, "on_each_pair's_order": {"agree": 0, "disagree": 0, "too_close_to_tell": 6}, "mean_difference": 0.147, "mean_absolute_difference_as_percent_of_the_mean_size": 9.2, "mean_absolute_difference_in_changes_between_members_as_percent_of_their_mean_size": null}, "HSE06, relaxed against r²SCAN": {"on_each_member's_sign": {"agree": 2, "disagree": 0}, "on_each_pair's_order": {"agree": 0, "disagree": 0, "too_close_to_tell": 1}, "mean_difference": 0.09, "mean_absolute_difference_as_percent_of_the_mean_size": 5.0, "mean_absolute_difference_in_changes_between_members_as_percent_of_their_mean_size": null}}}, {"quantity": "the mean over sites of log10 of the rate per second of the lowest hop found at charge 0 (O₂ moves to another place), at 400 °C", "methods_and_checks": ["Plane-wave PAW DFT in our DFT code, in periodic amorphous cells of about 72 metal atoms that a learned potential quenched and r²SCAN relaxed. r²SCAN found the structures, and the hybrids are single points there. DD-PBE0 has 1/ε∞ of exact exchange, and HISS is a double range-separated hybrid. Each site is an O that was chosen beside its cell's widest void. \"HSE06, relaxed\" is no single point, but has each structure converged again in HSE06. At each charge DFT relaxed starting structures about the site. Where a first round of those gave a form of the wanted sort, with an even number of electrons, a learned potential proposed more. The lowest form of that sort was taken, which needn't be the lowest in the cell. Where hops were searched, it then settled, step by step, into any lower minimum that it reaches with its charge kept, either over less than 0.2 eV or, if that minimum is no hop away, by a way no higher than its lowest hop. The film wasn't annealed about it. The two added O stay bonded: as a molecule at 0, a superoxide at −1 and a peroxide at −2. Unlike other even forms, the molecule was relaxed with spin, as a triplet, and has to keep at least 1.4 of its spin of 2 on its own atoms. Two separate added O may lie lower, and so may the charge −4, as two oxide ions. The first starts lay within about 3.5 Å of the chosen O, and were followed wherever they relaxed to. No dispersion correction was added, which would lower a molecule's energy in the film. Its turning and rattling are treated as harmonic vibrations, which is crude in a wide void. A hop moves the defect by over 1.5 Å, or changes which anions are bonded to each other. It keeps its charge all the way, and in r²SCAN has a barrier back of at least 0.15 eV. Ways on which the charge leaves for a band weren't aimed at, and don't count. A hop may only cross the void that it's in, and leaving that can take several times as much, so the lowest doesn't show how mobile it is. It starts beside its cell's widest void, so the barriers to leaving that are probably higher than those between narrower places. Only the triplet's moves to other voids were aimed at, and at most sites only to those in which the molecule has at least 1.6 of its spin. That shuts out narrow voids, and any where it shares its spin with the film's O. A way counts if it keeps 1.4 at every minimum, though it may have less at a saddle. Splitting, or bonding to the film's O as a singlet, may be easier. A hop's barrier is r²SCAN's highest saddle over the start, with no zero-point energy or correction for images. Where it has several, those within 0.1 eV of that one were tested too, and some lower ones, as where its prefactor is large. Its rate adds the waiting time over any of them that lengthens the wait by a quarter or more in some method. An untested one may still be the slowest. A rate is along that one way, and counts no time in any minimum but the start. A hop's end may fall further. A single hop may be undone, so these aren't the activation energies of diffusion. A hop is a site's lowest of its sort in r²SCAN, even where the defect would sooner ionise. A site has no value where none of that sort was converged, and may have none where its search suggests a lower one, so those that have one needn't be typical. Nor has it one in a method in which the hop is shallow, with a filled level at its start or a counted saddle over the conduction edge or within 0.3 eV of it. Of a site's hops that end with the same sort of bonds among anions, only the lowest counts, and none does where a lower way was left unjoined. Rates are from harmonic transition-state theory with quantum modes and no thermal expansion, times Skodje and Truhlar's tunnelling factor for a parabolic barrier. A prefactor is one saddle's rate divided by exp(−barrier/kT), so it includes the zero-point energy, which the barrier leaves out. Every method's rate has r²SCAN's prefactor, in which any other mode within 15 cm⁻¹ of zero counts as 15. Two sites that lead to one form and hop count once. The methods share their sites, so they can agree on a difference that is only the sites' scatter. At 14 sites of seven such defects in two compositions, r²SCAN's search was repeated with about twice the starts and paths. Two, of F and Cl in an O's place, found lower starts and hadn't ended. Of the others' 14 lowest barriers, eight stayed within 0.05 eV, and six fell, by 3 to 23%, so a lower hop is often missed. Converged again in cells four times as large, in r²SCAN at the lower cutoff, 13 barriers moved by 0.06 eV (root mean square; 4% of their mean), and one of them by about 20%. Another, which moves 26 atoms, didn't converge there. At the same structures, 94 r²SCAN barriers, none of them O₂'s, differed in VASP by 0.05 eV (root mean square; 4% of their mean), and the oxide ion's by 9%. Against the RPA at the same structures, 131 barriers of F, Cl, N₂ and the oxide ion differed by 8% in r²SCAN, 4% in HSE06, 5% in DD-PBE0 and 14% in HISS (root mean squares, over their mean of 1.3 eV). These defects' prefactors weren't tested, and nor was the harmonic approximation. We know of no measured barrier or rate that is surely this defect's, so these values are unchecked."], "members": [{"member": "In:Ga:Zn = 1:1:1, cooled at 10 K/ps", "note": "Over 5 of 8 sites, with a standard error of about 2.71. Those that have it needn't be typical. At 5 of them, in some method and with electrons at the conduction edge, the defect may sooner change its charge.", "r²SCAN": -2.3, "HSE06": -3.5, "DD-PBE0": -3.6, "HISS": -4.1, "HSE06, relaxed": -3.3}, {"member": "In:Ga:Zn = 1:3:2, cooled at 10 K/ps", "note": "Over 6 of 8 sites, with a standard error of about 3.40. Those that have it needn't be typical. At 6 of them, in some method and with electrons at the conduction edge, the defect may sooner change its charge.", "r²SCAN": -1.4, "HSE06": -2.2, "DD-PBE0": -2.3, "HISS": -2.6, "HSE06, relaxed": -2.0}, {"member": "In:Ga:Zn = 0:2:1, cooled at 10 K/ps", "note": "Over 7 of 8 sites, with a standard error of about 2.24. At 7 of them, in some method and with electrons at the conduction edge, the defect may sooner change its charge.", "r²SCAN": 2.7, "HSE06": 2.1, "DD-PBE0": 2.1, "HISS": 1.7}], "agreement": {"margin": 4.8, "all methods": {"on_each_member's_sign": {"agree": 0, "disagree": 0, "too_close_to_tell": 3}, "on_each_pair's_order": {"agree": 1, "disagree": 0, "too_close_to_tell": 2}}, "HSE06 against r²SCAN": {"on_each_member's_sign": {"agree": 0, "disagree": 0, "too_close_to_tell": 3}, "on_each_pair's_order": {"agree": 1, "disagree": 0, "too_close_to_tell": 2}, "mean_difference": -0.867, "mean_absolute_difference_as_percent_of_the_mean_size": null, "mean_absolute_difference_in_changes_between_members_as_percent_of_their_mean_size": null}, "DD-PBE0 against r²SCAN": {"on_each_member's_sign": {"agree": 0, "disagree": 0, "too_close_to_tell": 3}, "on_each_pair's_order": {"agree": 1, "disagree": 0, "too_close_to_tell": 2}, "mean_difference": -0.933, "mean_absolute_difference_as_percent_of_the_mean_size": null, "mean_absolute_difference_in_changes_between_members_as_percent_of_their_mean_size": null}, "HISS against r²SCAN": {"on_each_member's_sign": {"agree": 0, "disagree": 0, "too_close_to_tell": 3}, "on_each_pair's_order": {"agree": 1, "disagree": 0, "too_close_to_tell": 2}, "mean_difference": -1.33, "mean_absolute_difference_as_percent_of_the_mean_size": null, "mean_absolute_difference_in_changes_between_members_as_percent_of_their_mean_size": null}, "HSE06, relaxed against r²SCAN": {"on_each_member's_sign": {"agree": 0, "disagree": 0, "too_close_to_tell": 2}, "on_each_pair's_order": {"agree": 0, "disagree": 0, "too_close_to_tell": 1}, "mean_difference": -0.8, "mean_absolute_difference_as_percent_of_the_mean_size": null, "mean_absolute_difference_in_changes_between_members_as_percent_of_their_mean_size": null}}}]}